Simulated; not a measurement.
{"subject": "A step of wet etching: the Si–N bond of Si(NH₂)₂(OH)–NHSiH₃, attacked in water by HF with HCl, with 3 further water molecules", "context": "The cluster is a free molecule that stands for one site of silicon nitride, with no lattice to hold it. The etchant is met in HF–HCl cleans. Clusters and etchants are crossed systematically, so this needn't be a workable etch, and one step's rate isn't a film's etch rate.", "cluster_smiles": "N[Si:1](N)(O)[NH:2][SiH3]", "etchant_smiles": "[FH:3].Cl", "numbered_atoms": "1 is the centre, 2 leaves it, and 3 or an atom like it attacks. Protons on N, O, S and halogens are free to move, so the names are of the starting forms.", "total_charge": 0, "method": {"search": "A learned potential (OrbMol-v2), with a correction for the solvent that we fitted to DFT, searched at random for the complexes, intermediates and saddles, with protons passing directly or by way of the other molecules. It kept only paths on which the named etchant breaks the named bond, though a water may bind the centre too, and which leave the cluster's other bonds whole. So an attack by another of the molecules, on another bond or on a capping group may be faster. Most of that search ran on a quicker network that we taught to copy the potential, which then refined the lowest. All structures are closed shells, so no path by way of radicals, or of the solid's own electrons and holes, was searched.", "structures_and_vibrations": "B3LYP-D4 in PySCF, in a C-PCM continuum of water with SMD's radii (but at least 2 Å for metals), then converged the lowest candidates, followed each saddle downhill to both its ends by relaxations in short steps, and gave the vibrations, by differences of its forces. Its basis is def2-SVP on H to F, and def2-TZVP on heavier atoms without the main groups' f functions, with diffuse functions on N, chalcogens and halogens. Every structure, vibration and energy here is from DFT or beyond. ", "energies": "Final energies are single points by PySCF, in the def2-TZVPD basis with density fitting, in SMD's continuum of water at 25 °C, with SMD18's radii for Br and I and at least 2 Å for each metal. Elements past Kr have def2's scalar-relativistic core potentials, and there is no other relativity, no spin–orbit coupling and no counterpoise correction. The second continuum is C-PCM, with 1.2 times the van der Waals radii (1.32 Å for H, and at least 2.4 Å for metals) and no surface tensions. The values in a vacuum are on the same structures. There most ions with two or more negative charges don't bind their last electrons, which only the basis holds in. CCSD(T) is a composite estimate of its basis limit in a vacuum, with ωB97M-V's solvation energy added: Hartree–Fock in quadruple zeta, MP2's correlation extrapolated from triple and quadruple zeta (both by PySCF), and Psi4's DLPNO-CCSD(T) less its local MP2 in triple zeta, with its normal cut-offs, but for a tight one on pairs and looser ones on triples. The bases are jun-cc-pV(n+d)Z for H, B to F and Al to Cl, cc-pwCVnZ for the d block, and aug-cc-pwCVnZ less its highest diffuse shell for the heavier p block, with core potentials from Cu on. The d block's outer cores and the heavier p block's d shells are correlated, and other cores are frozen. On 14 small reactions of ours, the local approximation was 0.014 eV (0.6% of their mean size) from canonical CCSD(T) on average, and at most 0.04 eV (3%), and bound every complex a little too weakly.", "charges_and_bond_orders": "Charges, Wiberg's bond orders (both in intrinsic atomic orbitals) and frontier levels are ωB97M-V's in SMD. Atoms are numbered by their lines in that point's own structure, and angles are in degrees.", "free_energies": "A free energy adds to each method's energy the zero-point and thermal terms of a rigid rotor and harmonic oscillator, with Grimme's free-rotor entropy for soft modes, at 1 mol/L. Each state is the lowest arrangement that was found for it, with no symmetry number or entropy of conformers, so values are for one bond. Changes of conformer and of hydrogen bonds, the moves of protons away from an intermediate's centre or within the reactants' and products' complexes, and a metal's uptake of water are all taken to be fast.", "barriers_and_rates": "The barrier is the largest rise in free energy along the path, from the separate reactants, their complex, or any intermediate that is reached before that rise's top. B3LYP-D4, with estimated thermal terms, judges which minima off the path are so reached. But where such a minimum seemed deep enough to raise the barrier, and its way in lay within about 30 kJ/mol of that top, ωB97M-V at 25 °C settles it for all methods. Every method's barrier is along the path that is lowest by ωB97M-V, which needn't be its own lowest. Rates are Eyring's, with no tunnelling or recrossing. The continuum is that of pure water at 25 °C at every temperature, which is a rough stand-in for a hot or concentrated bath, and its own entropy is counted in the energy. Bringing molecules together costs a gas's entropy here, so a barrier from the separate reactants probably grows too fast with temperature, by roughly 15 kJ/mol in 100 K, and these rates give no reliable activation energy."}, "known_errors": "These calculations missed their check against measurements, in every method. On 31 measured rates of molecules in water, ωB97M-V's barriers are 13 kJ/mol (17%) off on average, which is over a hundredfold in rate. It orders 49 of 53 clearly different pairs of molecules' rates rightly, but its differences are about as far off as the measured ones are large. Against 19 etch rates of Si, Ge and their compounds, each taken as one site's barrier, it's 27 kJ/mol (30%) off, and orders only 16 of 21 clear pairs rightly, so it doesn't predict selectivities. Its 22 activation energies are 30 kJ/mol (51%) too low on average. No molecule tested an oxidation, fluoride's attack on Si, or any bond of Si or Ge but Si–O, and nothing tested HfO₂, ZrO₂, a low-k film or any III–V compound but AlN. For Si–N bonds, ωB97M-V's barriers are 38 kJ/mol (40%) too low on average against six etch rates of silicon nitride, and they wrongly make it faster than silica in dilute HF. In our own tests, three new searches in place of the one, with an earlier and less thorough way of following them up, moved 102 barriers by 4 kJ/mol (6%) on average, 13 of them by over 10, and by at most 26. Converging and vibrating the structures again in a triple-zeta basis on every atom moved 21 smaller cases' barriers by 1.2 kJ/mol (1.4%) on average, and by at most 4. The forces leave out the grid's response. Adding it, on a finer grid, moved 34 structures' free energies by 0.3 kJ/mol on average (0.4% of a typical barrier), and by at most 3.", "separate_reactants": {"about": "The zero of every level is the cluster alone at 1 mol/L, and the etchant together with its waters at 1 mol/L, each in the continuum. That leaves out the coming together of Cl⁻, H₃O⁺ and HF from a dilute bath, whose free energy is +45 kJ/mol by ωB97M-V at 1 mol/L, from three waters round each.", "cluster": {"centre": "Si2", "centre's_charge": 1.8, "centre's_neighbours": [{"atoms": "Si2–N5", "group": "NH(Si), which leaves", "length_ang": 1.723, "bond_order": 0.75, "charge": -1.21, "hydrogen_bonds_accepted": 0}, {"atoms": "Si2–N1", "group": "NH₂", "length_ang": 1.705, "bond_order": 0.84, "charge": -1.05, "hydrogen_bonds_accepted": 0, "angle_from_the_leaving_atom": 107}, {"atoms": "Si2–N3", "group": "NH₂", "length_ang": 1.713, "bond_order": 0.81, "charge": -1.06, "hydrogen_bonds_accepted": 0, "angle_from_the_leaving_atom": 121}, {"atoms": "Si2–O4", "group": "OH", "length_ang": 1.667, "bond_order": 0.7, "charge": -0.92, "hydrogen_bonds_accepted": 0, "angle_from_the_leaving_atom": 100}], "highest_filled_eV": -9.376, "lowest_empty_eV": 0.776}, "etchant_with_its_waters": {"molecules": "Cl⁻ + HF + H₃O⁺ + 2 H₂O", "highest_filled_eV": -9.801, "imaginary_modes_counted_as_real_per_cm": ["38i"]}}, "mechanism": "associative: the centre takes a new group, and the bond breaks afterwards", "lowest_path_found": [{"point": "the reactants' complex", "molecules": "Si₂H₁₁N₃O²⁺ + F⁻ + Cl⁻ + 3 H₂O", "free_energy_at_25_C_kJ_per_mol": {"ωB97M-V": -25.0, "PBE0-D3(BJ)": -32.4, "r²SCAN-D4": -28.6, "LC-ωPBE-D3(BJ)": -29.4, "ωB97M-V in C-PCM": -28.0}, "energy_without_thermal_terms_by_ωB97M-V_kJ_per_mol": -97.7, "centre": "Si2", "centre's_charge": 1.85, "centre's_neighbours": [{"atoms": "Si2–N5", "group": "NH(Si), which leaves", "length_ang": 1.682, "bond_order": 0.87, "charge": -1.19, "hydrogen_bonds_accepted": 0}, {"atoms": "Si2–N1", "group": "NH₃", "length_ang": 1.811, "bond_order": 0.59, "charge": -0.82, "hydrogen_bonds_accepted": 0, "angle_from_the_leaving_atom": 108}, {"atoms": "Si2–N3", "group": "NH₃", "length_ang": 1.828, "bond_order": 0.56, "charge": -0.81, "hydrogen_bonds_accepted": 0, "angle_from_the_leaving_atom": 111}, {"atoms": "Si2–O4", "group": "OH", "length_ang": 1.575, "bond_order": 0.98, "charge": -0.96, "hydrogen_bonds_accepted": 0, "angle_from_the_leaving_atom": 116}]}, {"point": "saddle 1", "what": "Between the two ends of its descents, Si2–F7 forms.", "unstable_mode_per_cm": "105i", "that_mode_mostly_changes": ["Si2–F7"], "free_energy_at_25_C_kJ_per_mol": {"ωB97M-V": -14.0, "PBE0-D3(BJ)": -12.1, "r²SCAN-D4": -14.7, "LC-ωPBE-D3(BJ)": -15.1, "ωB97M-V in C-PCM": -9.7}, "energy_without_thermal_terms_by_ωB97M-V_kJ_per_mol": -95.1, "centre": "Si2", "centre's_charge": 1.86, "centre's_neighbours": [{"atoms": "Si2–N5", "group": "NH(Si), which leaves", "length_ang": 1.676, "bond_order": 0.87, "charge": -1.19, "hydrogen_bonds_accepted": 0}, {"atoms": "Si2–N1", "group": "NH₃", "length_ang": 1.821, "bond_order": 0.6, "charge": -0.8, "hydrogen_bonds_accepted": 0, "angle_from_the_leaving_atom": 105}, {"atoms": "Si2–N3", "group": "NH₃", "length_ang": 1.812, "bond_order": 0.57, "charge": -0.81, "hydrogen_bonds_accepted": 0, "angle_from_the_leaving_atom": 114}, {"atoms": "Si2–O4", "group": "OH", "length_ang": 1.597, "bond_order": 0.89, "charge": -0.91, "hydrogen_bonds_accepted": 0, "angle_from_the_leaving_atom": 121}, {"atoms": "Si2–F7", "group": "F", "length_ang": 2.752, "bond_order": 0.07, "charge": -0.7, "hydrogen_bonds_accepted": 3, "angle_from_the_leaving_atom": 80}]}, {"point": "intermediate 1", "what": "an adduct", "molecules": "Si₂H₁₁N₃OF⁺ + Cl⁻ + 3 H₂O", "free_energy_at_25_C_kJ_per_mol": {"ωB97M-V": -111.2, "PBE0-D3(BJ)": -103.9, "r²SCAN-D4": -104.7, "LC-ωPBE-D3(BJ)": -109.5, "ωB97M-V in C-PCM": -109.5}, "energy_without_thermal_terms_by_ωB97M-V_kJ_per_mol": -195.2, "centre": "Si2", "centre's_charge": 1.85, "centre's_neighbours": [{"atoms": "Si2–N5", "group": "NH(Si), which leaves", "length_ang": 1.71, "bond_order": 0.82, "charge": -1.18, "hydrogen_bonds_accepted": 0}, {"atoms": "Si2–N1", "group": "NH₃", "length_ang": 1.959, "bond_order": 0.45, "charge": -0.77, "hydrogen_bonds_accepted": 0, "angle_from_the_leaving_atom": 92}, {"atoms": "Si2–N3", "group": "NH₃", "length_ang": 1.853, "bond_order": 0.54, "charge": -0.8, "hydrogen_bonds_accepted": 0, "angle_from_the_leaving_atom": 118}, {"atoms": "Si2–O4", "group": "OH", "length_ang": 1.665, "bond_order": 0.73, "charge": -0.87, "hydrogen_bonds_accepted": 1, "angle_from_the_leaving_atom": 127}, {"atoms": "Si2–F7", "group": "F", "length_ang": 1.701, "bond_order": 0.5, "charge": -0.63, "hydrogen_bonds_accepted": 0, "angle_from_the_leaving_atom": 92}]}, {"point": "saddle 2", "what": "Between the two ends of its descents, Si2–O10 forms.", "unstable_mode_per_cm": "18i", "that_mode_mostly_changes": ["Si2–O10"], "free_energy_at_25_C_kJ_per_mol": {"ωB97M-V": -87.1, "PBE0-D3(BJ)": -74.5, "r²SCAN-D4": -80.1, "LC-ωPBE-D3(BJ)": -82.1, "ωB97M-V in C-PCM": -91.5}, "energy_without_thermal_terms_by_ωB97M-V_kJ_per_mol": -167.2, "centre": "Si2", "centre's_charge": 1.84, "centre's_neighbours": [{"atoms": "Si2–N5", "group": "NH(Si), which leaves", "length_ang": 1.724, "bond_order": 0.74, "charge": -1.21, "hydrogen_bonds_accepted": 0}, {"atoms": "Si2–N1", "group": "NH₃", "length_ang": 1.93, "bond_order": 0.48, "charge": -0.76, "hydrogen_bonds_accepted": 0, "angle_from_the_leaving_atom": 100}, {"atoms": "Si2–N3", "group": "NH₃", "length_ang": 1.924, "bond_order": 0.48, "charge": -0.75, "hydrogen_bonds_accepted": 0, "angle_from_the_leaving_atom": 101}, {"atoms": "Si2–O4", "group": "OH", "length_ang": 1.668, "bond_order": 0.71, "charge": -0.9, "hydrogen_bonds_accepted": 1, "angle_from_the_leaving_atom": 107}, {"atoms": "Si2–F7", "group": "F", "length_ang": 1.671, "bond_order": 0.54, "charge": -0.61, "hydrogen_bonds_accepted": 0, "angle_from_the_leaving_atom": 100}, {"atoms": "Si2–O10", "group": "OH₂", "length_ang": 2.722, "bond_order": 0.1, "charge": -0.78, "hydrogen_bonds_accepted": 0, "angle_from_the_leaving_atom": 173}], "other_imaginary_modes_counted_as_real_per_cm": ["29i"]}, {"point": "intermediate 2", "what": "an adduct", "molecules": "Si₂H₁₃N₃O₂F⁺ + Cl⁻ + 2 H₂O", "free_energy_at_25_C_kJ_per_mol": {"ωB97M-V": -98.1, "PBE0-D3(BJ)": -84.7, "r²SCAN-D4": -92.5, "LC-ωPBE-D3(BJ)": -93.3, "ωB97M-V in C-PCM": -101.3}, "energy_without_thermal_terms_by_ωB97M-V_kJ_per_mol": -190.3, "centre": "Si2", "centre's_charge": 1.81, "centre's_neighbours": [{"atoms": "Si2–N5", "group": "NH(Si), which leaves", "length_ang": 1.768, "bond_order": 0.67, "charge": -1.2, "hydrogen_bonds_accepted": 0}, {"atoms": "Si2–N1", "group": "NH₃", "length_ang": 1.956, "bond_order": 0.45, "charge": -0.75, "hydrogen_bonds_accepted": 0, "angle_from_the_leaving_atom": 94}, {"atoms": "Si2–N3", "group": "NH₃", "length_ang": 1.957, "bond_order": 0.44, "charge": -0.75, "hydrogen_bonds_accepted": 0, "angle_from_the_leaving_atom": 94}, {"atoms": "Si2–O4", "group": "OH", "length_ang": 1.705, "bond_order": 0.65, "charge": -0.96, "hydrogen_bonds_accepted": 0, "angle_from_the_leaving_atom": 95}, {"atoms": "Si2–F7", "group": "F", "length_ang": 1.706, "bond_order": 0.49, "charge": -0.64, "hydrogen_bonds_accepted": 0, "angle_from_the_leaving_atom": 92}, {"atoms": "Si2–O10", "group": "OH₂", "length_ang": 1.949, "bond_order": 0.38, "charge": -0.7, "hydrogen_bonds_accepted": 0, "angle_from_the_leaving_atom": 175}]}, {"point": "saddle 3", "what": "Between the two ends of its descents, H26 moves from O10 to O9.", "unstable_mode_per_cm": "536i", "that_mode_mostly_changes": ["O10–H26", "O9–H26"], "free_energy_at_25_C_kJ_per_mol": {"ωB97M-V": -78.2, "PBE0-D3(BJ)": -73.4, "r²SCAN-D4": -82.8, "LC-ωPBE-D3(BJ)": -80.0, "ωB97M-V in C-PCM": -78.8}, "energy_without_thermal_terms_by_ωB97M-V_kJ_per_mol": -166.9, "note": "By ωB97M-V, with the thermal terms, it lies under a neighbouring minimum, and so is no barrier from that side.", "centre": "Si2", "centre's_charge": 1.8, "centre's_neighbours": [{"atoms": "Si2–N5", "group": "NH(Si), which leaves", "length_ang": 1.822, "bond_order": 0.62, "charge": -1.16, "hydrogen_bonds_accepted": 1}, {"atoms": "Si2–N1", "group": "NH₃", "length_ang": 1.98, "bond_order": 0.43, "charge": -0.75, "hydrogen_bonds_accepted": 0, "angle_from_the_leaving_atom": 90}, {"atoms": "Si2–N3", "group": "NH₃", "length_ang": 1.959, "bond_order": 0.45, "charge": -0.75, "hydrogen_bonds_accepted": 0, "angle_from_the_leaving_atom": 92}, {"atoms": "Si2–O4", "group": "OH", "length_ang": 1.737, "bond_order": 0.61, "charge": -0.95, "hydrogen_bonds_accepted": 0, "angle_from_the_leaving_atom": 176}, {"atoms": "Si2–F7", "group": "F", "length_ang": 1.714, "bond_order": 0.49, "charge": -0.63, "hydrogen_bonds_accepted": 0, "angle_from_the_leaving_atom": 91}, {"atoms": "Si2–O10", "group": "OH", "length_ang": 1.805, "bond_order": 0.49, "charge": -0.79, "hydrogen_bonds_accepted": 1, "angle_from_the_leaving_atom": 89}], "other_changing_bonds": [{"atoms": "O9–H26", "length_ang": 1.194, "bond_order": 0.43}, {"atoms": "O10–H26", "length_ang": 1.224, "bond_order": 0.4}]}, {"point": "intermediate 3", "what": "an adduct", "molecules": "Si₂H₁₂N₃O₂F + Cl⁻ + H₃O⁺ + H₂O", "free_energy_at_25_C_kJ_per_mol": {"ωB97M-V": -74.7, "PBE0-D3(BJ)": -69.6, "r²SCAN-D4": -78.4, "LC-ωPBE-D3(BJ)": -76.3, "ωB97M-V in C-PCM": -75.9}, "energy_without_thermal_terms_by_ωB97M-V_kJ_per_mol": -167.5, "centre": "Si2", "centre's_charge": 1.8, "centre's_neighbours": [{"atoms": "Si2–N5", "group": "NH(Si), which leaves", "length_ang": 1.813, "bond_order": 0.62, "charge": -1.17, "hydrogen_bonds_accepted": 1}, {"atoms": "Si2–N1", "group": "NH₃", "length_ang": 1.979, "bond_order": 0.43, "charge": -0.75, "hydrogen_bonds_accepted": 0, "angle_from_the_leaving_atom": 92}, {"atoms": "Si2–N3", "group": "NH₃", "length_ang": 1.966, "bond_order": 0.44, "charge": -0.75, "hydrogen_bonds_accepted": 0, "angle_from_the_leaving_atom": 95}, {"atoms": "Si2–O4", "group": "OH", "length_ang": 1.729, "bond_order": 0.6, "charge": -0.94, "hydrogen_bonds_accepted": 0, "angle_from_the_leaving_atom": 91}, {"atoms": "Si2–F7", "group": "F", "length_ang": 1.728, "bond_order": 0.49, "charge": -0.65, "hydrogen_bonds_accepted": 0, "angle_from_the_leaving_atom": 177}, {"atoms": "Si2–O10", "group": "OH", "length_ang": 1.798, "bond_order": 0.52, "charge": -0.83, "hydrogen_bonds_accepted": 1, "angle_from_the_leaving_atom": 89}]}, {"point": "saddle 4", "what": "Between the two ends of its descents, H17 moves from O9 to O11 and H28 moves from O11 to N5.", "unstable_mode_per_cm": "623i", "that_mode_mostly_changes": ["O9–H17", "O11–H17"], "free_energy_at_25_C_kJ_per_mol": {"ωB97M-V": -66.0, "PBE0-D3(BJ)": -64.1, "r²SCAN-D4": -74.5, "LC-ωPBE-D3(BJ)": -69.5, "ωB97M-V in C-PCM": -67.3}, "energy_without_thermal_terms_by_ωB97M-V_kJ_per_mol": -154.1, "centre": "Si2", "centre's_charge": 1.8, "centre's_neighbours": [{"atoms": "Si2–N5", "group": "NH(Si), which leaves", "length_ang": 1.845, "bond_order": 0.58, "charge": -1.12, "hydrogen_bonds_accepted": 1}, {"atoms": "Si2–N1", "group": "NH₃", "length_ang": 1.983, "bond_order": 0.43, "charge": -0.75, "hydrogen_bonds_accepted": 0, "angle_from_the_leaving_atom": 92}, {"atoms": "Si2–N3", "group": "NH₃", "length_ang": 1.963, "bond_order": 0.44, "charge": -0.75, "hydrogen_bonds_accepted": 0, "angle_from_the_leaving_atom": 94}, {"atoms": "Si2–O4", "group": "OH", "length_ang": 1.735, "bond_order": 0.6, "charge": -0.94, "hydrogen_bonds_accepted": 0, "angle_from_the_leaving_atom": 90}, {"atoms": "Si2–F7", "group": "F", "length_ang": 1.729, "bond_order": 0.49, "charge": -0.65, "hydrogen_bonds_accepted": 0, "angle_from_the_leaving_atom": 178}, {"atoms": "Si2–O10", "group": "OH", "length_ang": 1.764, "bond_order": 0.56, "charge": -0.89, "hydrogen_bonds_accepted": 1, "angle_from_the_leaving_atom": 89}], "other_changing_bonds": [{"atoms": "N5–H28", "length_ang": 1.536, "bond_order": 0.24}, {"atoms": "O9–H17", "length_ang": 1.271, "bond_order": 0.37}, {"atoms": "O11–H17", "length_ang": 1.158, "bond_order": 0.47}, {"atoms": "O11–H28", "length_ang": 1.075, "bond_order": 0.59}], "other_imaginary_modes_counted_as_real_per_cm": ["41i"]}, {"point": "intermediate 4", "what": "an adduct", "molecules": "Si₂H₁₃N₃O₂F⁺ + Cl⁻ + 2 H₂O", "free_energy_at_25_C_kJ_per_mol": {"ωB97M-V": -134.2, "PBE0-D3(BJ)": -121.6, "r²SCAN-D4": -128.0, "LC-ωPBE-D3(BJ)": -133.2, "ωB97M-V in C-PCM": -136.3}, "energy_without_thermal_terms_by_ωB97M-V_kJ_per_mol": -231.8, "centre": "Si2", "centre's_charge": 1.81, "centre's_neighbours": [{"atoms": "Si2–N5", "group": "NH₂(Si), which leaves", "length_ang": 1.954, "bond_order": 0.46, "charge": -0.93, "hydrogen_bonds_accepted": 0}, {"atoms": "Si2–N1", "group": "NH₃", "length_ang": 1.969, "bond_order": 0.44, "charge": -0.76, "hydrogen_bonds_accepted": 0, "angle_from_the_leaving_atom": 173}, {"atoms": "Si2–N3", "group": "NH₃", "length_ang": 1.956, "bond_order": 0.46, "charge": -0.76, "hydrogen_bonds_accepted": 0, "angle_from_the_leaving_atom": 90}, {"atoms": "Si2–O4", "group": "OH", "length_ang": 1.714, "bond_order": 0.63, "charge": -0.94, "hydrogen_bonds_accepted": 0, "angle_from_the_leaving_atom": 92}, {"atoms": "Si2–F7", "group": "F", "length_ang": 1.711, "bond_order": 0.49, "charge": -0.63, "hydrogen_bonds_accepted": 0, "angle_from_the_leaving_atom": 88}, {"atoms": "Si2–O10", "group": "OH", "length_ang": 1.724, "bond_order": 0.6, "charge": -0.91, "hydrogen_bonds_accepted": 1, "angle_from_the_leaving_atom": 93}]}, {"point": "saddle 5", "what": "Between the two ends of its descents, Si2–N5 breaks.", "unstable_mode_per_cm": "116i", "that_mode_mostly_changes": ["Si2–N5"], "free_energy_at_25_C_kJ_per_mol": {"ωB97M-V": -109.4, "PBE0-D3(BJ)": -94.8, "r²SCAN-D4": -103.2, "LC-ωPBE-D3(BJ)": -101.6, "ωB97M-V in C-PCM": -115.1}, "energy_without_thermal_terms_by_ωB97M-V_kJ_per_mol": -195.2, "centre": "Si2", "centre's_charge": 1.88, "centre's_neighbours": [{"atoms": "Si2–N5", "group": "NH₂(Si), which leaves", "length_ang": 2.879, "bond_order": 0.09, "charge": -1.02, "hydrogen_bonds_accepted": 0}, {"atoms": "Si2–N1", "group": "NH₃", "length_ang": 1.909, "bond_order": 0.49, "charge": -0.76, "hydrogen_bonds_accepted": 0, "angle_from_the_leaving_atom": 89}, {"atoms": "Si2–N3", "group": "NH₃", "length_ang": 1.934, "bond_order": 0.49, "charge": -0.76, "hydrogen_bonds_accepted": 0, "angle_from_the_leaving_atom": 80}, {"atoms": "Si2–O4", "group": "OH", "length_ang": 1.663, "bond_order": 0.71, "charge": -0.93, "hydrogen_bonds_accepted": 0, "angle_from_the_leaving_atom": 175}, {"atoms": "Si2–F7", "group": "F", "length_ang": 1.655, "bond_order": 0.56, "charge": -0.6, "hydrogen_bonds_accepted": 0, "angle_from_the_leaving_atom": 72}, {"atoms": "Si2–O10", "group": "OH", "length_ang": 1.671, "bond_order": 0.7, "charge": -0.89, "hydrogen_bonds_accepted": 1, "angle_from_the_leaving_atom": 75}]}, {"point": "the products' complex", "molecules": "SiH₈N₂O₂F⁺ + SiH₅N + Cl⁻ + 2 H₂O", "free_energy_at_25_C_kJ_per_mol": {"ωB97M-V": -145.4, "PBE0-D3(BJ)": -135.4, "r²SCAN-D4": -141.5, "LC-ωPBE-D3(BJ)": -140.5, "ωB97M-V in C-PCM": -150.0}, "energy_without_thermal_terms_by_ωB97M-V_kJ_per_mol": -226.7, "centre": "Si2", "centre's_charge": 1.9, "centre's_neighbours": [{"atoms": "Si2–N5", "group": "NH₂(Si), which leaves", "length_ang": 3.986, "bond_order": 0, "charge": -1.03, "hydrogen_bonds_accepted": 1}, {"atoms": "Si2–N1", "group": "NH₃", "length_ang": 1.942, "bond_order": 0.45, "charge": -0.76, "hydrogen_bonds_accepted": 0}, {"atoms": "Si2–N3", "group": "NH₃", "length_ang": 1.913, "bond_order": 0.49, "charge": -0.78, "hydrogen_bonds_accepted": 0}, {"atoms": "Si2–O4", "group": "OH", "length_ang": 1.643, "bond_order": 0.76, "charge": -0.93, "hydrogen_bonds_accepted": 0}, {"atoms": "Si2–F7", "group": "F", "length_ang": 1.644, "bond_order": 0.57, "charge": -0.61, "hydrogen_bonds_accepted": 0}, {"atoms": "Si2–O10", "group": "OH", "length_ang": 1.643, "bond_order": 0.76, "charge": -0.94, "hydrogen_bonds_accepted": 0}]}], "another_path": {"mechanism": "associative: the centre takes a new group, and the bond breaks afterwards", "points": ["the reactants' complex", "saddle 1", "intermediate 1", "saddle 2", "intermediate 2", {"point": "saddle 6", "what": "Between the two ends of its descents, H17 moves from O9 to O11, H26 moves from O10 to O9 and H28 moves from O11 to N5.", "unstable_mode_per_cm": "407i", "that_mode_mostly_changes": ["O11–H17", "O9–H17"], "free_energy_at_25_C_kJ_per_mol": {"ωB97M-V": -64.6, "PBE0-D3(BJ)": -60.9, "r²SCAN-D4": -70.8, "LC-ωPBE-D3(BJ)": -67.2, "ωB97M-V in C-PCM": -66.4}, "energy_without_thermal_terms_by_ωB97M-V_kJ_per_mol": -154.9, "centre": "Si2", "centre's_charge": 1.8, "centre's_neighbours": [{"atoms": "Si2–N5", "group": "NH(Si), which leaves", "length_ang": 1.82, "bond_order": 0.61, "charge": -1.16, "hydrogen_bonds_accepted": 1}, {"atoms": "Si2–N1", "group": "NH₃", "length_ang": 1.981, "bond_order": 0.43, "charge": -0.75, "hydrogen_bonds_accepted": 0, "angle_from_the_leaving_atom": 92}, {"atoms": "Si2–N3", "group": "NH₃", "length_ang": 1.963, "bond_order": 0.44, "charge": -0.75, "hydrogen_bonds_accepted": 0, "angle_from_the_leaving_atom": 95}, {"atoms": "Si2–O4", "group": "OH", "length_ang": 1.731, "bond_order": 0.6, "charge": -0.93, "hydrogen_bonds_accepted": 0, "angle_from_the_leaving_atom": 91}, {"atoms": "Si2–F7", "group": "F", "length_ang": 1.733, "bond_order": 0.48, "charge": -0.65, "hydrogen_bonds_accepted": 0, "angle_from_the_leaving_atom": 177}, {"atoms": "Si2–O10", "group": "OH", "length_ang": 1.788, "bond_order": 0.53, "charge": -0.85, "hydrogen_bonds_accepted": 1, "angle_from_the_leaving_atom": 89}], "other_changing_bonds": [{"atoms": "O9–H17", "length_ang": 1.141, "bond_order": 0.49}, {"atoms": "O9–H26", "length_ang": 1.055, "bond_order": 0.6}, {"atoms": "O10–H26", "length_ang": 1.458, "bond_order": 0.23}, {"atoms": "O11–H17", "length_ang": 1.293, "bond_order": 0.35}]}, "intermediate 4", "saddle 5", "the products' complex"]}, "net_reaction": {"about": "That bond's reaction with the neutral reagent, between separate molecules in the continuum with no explicit water, each at 1 mol/L but for water, which is pure. Against eight measured equilibria, ωB97M-V's net reactions are 28 kJ/mol (109%) too favourable for the four in which HF replaces a borate's OH, and 6 (47%) off on average for the rest. Against the NBS tables (Wagman et al., J. Phys. Chem. Ref. Data 11, Suppl. 2, 1982), ωB97M-V in SMD hydrates a lone HF 14 kJ/mol (43%) too weakly, and a water 4 kJ/mol (16%) too strongly, which by itself makes the side with HF too high.", "smiles": "F + N[Si](N)(O)N[SiH3] >> N[SiH3] + N[Si](N)(O)F", "free_energy_at_25_C_kJ_per_mol": {"ωB97M-V": -82.7, "PBE0-D3(BJ)": -78.6, "r²SCAN-D4": -87.0, "LC-ωPBE-D3(BJ)": -78.6, "CCSD(T)": -80.7, "ωB97M-V in C-PCM": -83.0}, "energy_without_thermal_terms_by_ωB97M-V_kJ_per_mol": -74.8}, "other_saddles_or_held_points": {"about": "These are the structures' own B3LYP-D4 energies, with no thermal terms, above the reactants' complex. None is on the paths above.", "list": [{"between": ["the products' complex", "an adduct"], "is_a_saddle": true, "energy_kJ_per_mol": -10.5, "changing_bonds_ang": ["Si–N 3.37"]}, {"between": ["an adduct", "an adduct"], "is_a_saddle": true, "energy_kJ_per_mol": -10.5, "changing_bonds_ang": ["N–H 1.37", "O–H 1.16"]}, {"between": ["intermediate 1", "an adduct"], "is_a_saddle": true, "energy_kJ_per_mol": -8.4, "changing_bonds_ang": ["N–H 1.75", "O–H 1.13", "O–H 1.31"]}, {"between": ["intermediate 3", "an adduct"], "is_a_saddle": true, "energy_kJ_per_mol": 2.3, "changing_bonds_ang": ["Si–F 2.34", "F–H 1.20", "O–H 1.16"]}, {"between": ["an adduct", "an adduct"], "is_a_saddle": true, "energy_kJ_per_mol": 6.4, "changing_bonds_ang": ["O–H 1.21", "O–H 1.21"]}, {"between": ["the reactants' complex", "an adduct"], "is_a_saddle": true, "energy_kJ_per_mol": 31.4, "changing_bonds_ang": ["Si–O 2.48", "O–H 1.09", "F–H 1.29", "F–H 1.63"]}, {"between": ["the reactants' complex", "an adduct"], "is_a_saddle": true, "energy_kJ_per_mol": 39.0, "changing_bonds_ang": ["Si–F 2.33", "F–H 1.15", "O–H 1.20"]}]}, "starts_in_the_search": 10159, "doubts": ["Some of these results are doubtful; see the notes after them."], "series": ["Si–NHSiH₃, with NH₂ or OH on the centre, in which what changes is the number of OH groups on the centre", "Si(NH₂)₂(OH)–NHSiH₃ with each etchant"], "structures_ang": {"the separate cluster": ["N -0.468 0.579 2.081", "Si -0.015 0.574 0.437", "N 1.290 1.677 0.331", "O -1.118 1.071 -0.710", "N 0.180 -1.072 -0.034", "Si -0.251 -1.839 -1.521", "H -0.494 1.441 2.620", "H -1.112 -0.114 2.453", "H 1.650 1.953 -0.581", "H 2.042 1.643 1.017", "H -1.260 2.024 -0.802", "H 0.674 -1.667 0.631", "H -1.722 -1.955 -1.709", "H 0.326 -3.207 -1.509", "H 0.279 -1.109 -2.703"], "the reactants' complex": ["N 1.355 -0.280 -0.027", "Si 0.456 1.250 0.330", "N -1.226 0.668 -0.086", "O 0.503 1.645 1.854", "N 0.976 2.428 -0.753", "Si 1.747 2.412 -2.324", "F -0.801 0.843 3.646", "Cl -0.270 -0.822 -2.729", "O 0.240 -2.399 1.304", "O -0.489 -3.518 -1.114", "O -1.952 -0.933 2.147", "H 1.001 -1.096 0.566", "H 2.370 -0.203 0.120", "H -1.213 0.156 -1.000", "H -1.620 0.026 0.645", "H -0.116 1.263 2.711", "H 0.772 3.376 -0.421", "H 2.505 1.149 -2.457", "H 2.667 3.573 -2.377", "H 0.772 2.530 -3.434", "H -1.890 1.447 -0.187", "H 1.192 -0.580 -1.013", "H -0.060 -2.875 0.492", "H -0.580 -1.997 1.673", "H -0.479 -2.706 -1.675", "H -1.403 -3.837 -1.155", "H -1.623 -0.297 2.840", "H -2.835 -1.222 2.423"], "saddle 1": ["N -0.296 2.370 -0.692", "Si -0.268 0.551 -0.742", "N -1.399 0.195 0.627", "O -0.967 0.182 -2.130", "N 1.327 0.133 -0.443", "Si 2.226 -1.307 -0.874", "F -0.548 -2.135 -0.209", "Cl 0.058 0.659 3.382", "O 0.183 -2.454 2.343", "O 0.881 3.153 1.680", "O -1.462 -2.332 -2.557", "H 0.130 2.748 0.206", "H 0.241 2.783 -1.468", "H -0.994 0.423 1.573", "H -2.324 0.638 0.555", "H -1.211 -0.767 -2.389", "H 1.874 0.830 0.071", "H 1.633 -1.913 -2.083", "H 3.606 -0.851 -1.182", "H 2.317 -2.300 0.219", "H -1.510 -0.840 0.592", "H -1.246 2.761 -0.761", "H 0.202 -1.534 2.676", "H -0.049 -2.368 1.387", "H 0.655 2.422 2.306", "H 0.498 3.952 2.076", "H -1.148 -2.447 -1.609", "H -2.406 -2.553 -2.553"], "intermediate 1": ["N 0.470 1.023 -0.572", "Si 0.480 -0.936 -0.559", "N -1.139 -0.831 0.336", "O 0.361 -0.843 -2.218", "N 1.916 -0.968 0.370", "Si 2.732 -2.377 0.976", "F 0.360 -2.632 -0.548", "Cl -2.805 1.575 -1.102", "O -1.750 2.886 1.573", "O -1.077 1.043 -3.767", "O -0.644 0.638 2.686", "H -0.408 1.411 -0.951", "H 0.587 1.439 0.359", "H -1.013 -0.391 1.281", "H -1.835 -0.231 -0.155", "H 0.310 -1.699 -2.671", "H 2.363 -0.085 0.611", "H 3.197 -3.282 -0.105", "H 3.921 -1.887 1.719", "H 1.889 -3.169 1.906", "H -1.568 -1.752 0.477", "H 1.229 1.390 -1.156", "H -1.086 3.552 1.336", "H -2.089 2.551 0.710", "H -1.701 1.301 -3.058", "H -0.511 0.379 -3.321", "H -1.148 0.411 3.482", "H -1.039 1.486 2.361"], "saddle 2": ["N -1.121 1.418 0.087", "Si 0.385 0.227 0.280", "N 2.014 -0.686 -0.185", "O -0.434 -1.008 -0.488", "N 0.310 -0.093 1.972", "Si 1.006 0.809 3.267", "F 1.318 1.613 0.293", "Cl -2.107 1.853 -3.065", "O 0.415 -3.595 -0.217", "O 0.780 0.893 -2.330", "O -2.874 -0.821 -1.644", "H -1.972 1.001 0.480", "H -0.963 2.294 0.595", "H 1.938 -1.700 -0.042", "H 2.240 -0.543 -1.175", "H -1.355 -0.909 -0.837", "H -0.087 1.178 -2.702", "H 2.489 0.886 3.175", "H 0.507 2.210 3.311", "H 0.646 0.137 4.540", "H 0.637 -3.918 -1.102", "H -1.355 1.677 -0.889", "H 2.816 -0.358 0.360", "H -0.208 -0.928 2.242", "H 1.324 1.695 -2.357", "H 0.036 -2.696 -0.365", "H -3.621 -0.654 -1.049", "H -2.762 0.018 -2.153"], "intermediate 2": ["N -0.830 1.120 0.319", "Si 0.121 -0.570 0.575", "N 1.213 -2.193 0.568", "O -1.296 -1.479 0.305", "N -0.035 -0.542 2.336", "Si 1.005 0.194 3.479", "F 1.571 0.327 0.622", "Cl -2.042 -1.406 -2.832", "O 1.038 1.759 -2.442", "O 0.471 -0.561 -1.341", "O -1.688 1.701 -2.557", "H -1.665 1.120 0.910", "H -0.260 1.916 0.621", "H 2.139 -2.034 0.977", "H 0.762 -2.923 1.126", "H -1.662 -1.510 -0.599", "H -0.277 -0.868 -1.924", "H 2.393 -0.348 3.460", "H 1.139 1.669 3.308", "H 0.451 -0.046 4.840", "H 0.081 1.899 -2.645", "H -1.146 1.331 -0.638", "H 1.365 -2.580 -0.368", "H -0.861 -1.002 2.715", "H 0.809 0.297 -1.747", "H 1.482 1.709 -3.303", "H -1.927 0.767 -2.765", "H -2.351 2.253 -2.998"], "saddle 3": ["N 2.498 -0.897 -0.472", "Si 0.540 -0.907 -0.181", "N -1.388 -1.024 0.143", "O 0.413 -2.292 -1.221", "N 0.679 0.610 0.818", "Si 1.104 0.600 2.496", "F 0.769 -1.888 1.205", "Cl -3.619 -0.219 -2.291", "O -1.409 1.768 -1.878", "O 0.339 0.114 -1.656", "O -1.521 2.365 0.684", "H 3.006 -1.162 0.377", "H 2.851 0.023 -0.750", "H -1.704 -0.434 0.917", "H -1.979 -0.780 -0.670", "H 0.523 -3.131 -0.754", "H -1.551 2.103 -0.939", "H 1.245 2.014 2.939", "H 2.387 -0.084 2.824", "H 0.032 -0.031 3.304", "H -2.213 1.197 -2.078", "H 2.780 -1.557 -1.202", "H -1.638 -1.985 0.389", "H 1.155 1.361 0.311", "H 0.322 -0.415 -2.469", "H -0.523 0.976 -1.770", "H -2.308 1.974 1.095", "H -0.789 1.700 0.829"], "intermediate 3": ["N 2.481 -0.971 -0.552", "Si 0.539 -0.928 -0.174", "N -1.410 -1.061 0.051", "O 0.769 -1.848 1.272", "N 0.683 0.625 0.751", "Si 1.168 0.725 2.410", "F 0.414 -2.360 -1.131", "Cl -3.643 -0.167 -2.440", "O -1.420 1.726 -1.942", "O 0.331 0.022 -1.686", "O -1.555 2.301 0.579", "H 3.027 -1.050 0.310", "H 2.805 -0.131 -1.039", "H -1.740 -0.497 0.838", "H -1.976 -0.785 -0.766", "H 0.693 -2.803 1.151", "H -1.569 2.050 -0.987", "H 1.324 2.170 2.737", "H 2.466 0.073 2.742", "H 0.129 0.171 3.312", "H -2.234 1.163 -2.169", "H 2.739 -1.771 -1.138", "H -1.669 -2.028 0.264", "H 1.112 1.363 0.188", "H 0.293 -0.541 -2.473", "H -0.611 0.992 -1.845", "H -2.340 1.901 0.987", "H -0.807 1.658 0.752"], "saddle 4": ["N 2.495 -0.955 -0.513", "Si 0.537 -0.923 -0.200", "N -1.407 -1.065 0.031", "O 0.755 -1.807 1.277", "N 0.655 0.667 0.730", "Si 1.116 0.726 2.415", "F 0.447 -2.391 -1.109", "Cl -3.756 -0.225 -2.291", "O -1.521 1.796 -1.960", "O 0.351 -0.009 -1.697", "O -1.416 2.214 0.421", "H 3.025 -1.048 0.358", "H 2.834 -0.113 -0.987", "H -1.738 -0.550 0.851", "H -1.984 -0.748 -0.766", "H 0.691 -2.765 1.175", "H -1.556 2.074 -0.720", "H 1.267 2.166 2.766", "H 2.407 0.067 2.736", "H 0.045 0.165 3.269", "H -2.323 1.227 -2.138", "H 2.760 -1.750 -1.103", "H -1.661 -2.043 0.193", "H 1.214 1.337 0.191", "H 0.331 -0.583 -2.475", "H -0.759 1.128 -1.951", "H -2.205 1.868 0.871", "H -0.604 1.540 0.624"], "intermediate 4": ["N 0.840 2.269 -1.768", "Si 0.241 0.999 -0.388", "N 1.715 -0.132 -0.999", "O -1.051 2.018 0.093", "N -0.132 -0.276 1.046", "Si 0.297 0.178 2.731", "F 1.367 1.751 0.659", "Cl 1.440 -3.057 0.456", "O -1.186 -2.554 -1.293", "O -0.740 0.147 -1.521", "O -2.840 -1.511 0.701", "H 1.800 2.603 -1.635", "H 0.782 1.885 -2.717", "H 2.628 0.285 -0.790", "H 1.680 -0.281 -2.012", "H -0.815 2.690 0.747", "H -2.340 -2.023 0.021", "H -0.215 1.530 3.022", "H 1.760 0.082 2.884", "H -0.367 -0.808 3.615", "H -0.988 -1.603 -1.475", "H 0.240 3.099 -1.756", "H 1.731 -1.083 -0.583", "H 0.315 -1.199 0.866", "H -1.650 0.477 -1.544", "H -0.397 -2.855 -0.790", "H -2.972 -2.131 1.434", "H -1.143 -0.499 0.995"], "saddle 5": ["N -0.959 -1.390 -1.160", "Si -0.703 -1.026 0.697", "N -0.441 -0.292 2.467", "O -1.333 -2.493 1.166", "N 0.182 1.622 -0.003", "Si -0.952 2.869 0.383", "F -2.046 -0.066 0.585", "Cl 2.624 0.742 2.207", "O 2.407 -1.027 -1.866", "O 0.945 -1.175 0.465", "O 0.422 0.541 -2.928", "H -0.434 -2.221 -1.451", "H -1.943 -1.567 -1.382", "H -0.321 -1.030 3.170", "H 0.412 0.294 2.537", "H -0.945 -2.937 1.932", "H 1.898 -1.164 -1.031", "H -1.364 2.724 1.802", "H -2.128 2.729 -0.508", "H -0.431 4.258 0.224", "H 2.495 -1.910 -2.255", "H -0.640 -0.622 -1.779", "H -1.237 0.276 2.774", "H 1.071 1.617 0.507", "H 1.555 -0.645 1.035", "H 1.210 -0.014 -2.707", "H 0.296 0.444 -3.883", "H 0.360 1.462 -0.997"], "the products' complex": ["N -2.443 1.921 1.201", "Si -0.699 1.156 0.823", "N 1.077 0.506 0.533", "O -1.001 1.424 -0.769", "N 0.904 -1.730 -1.411", "Si -0.601 -2.590 -1.437", "F -0.059 2.394 1.695", "Cl 0.794 1.070 -3.277", "O 0.578 -2.174 2.240", "O -1.179 -0.190 1.635", "O 2.640 2.396 -1.131", "H -2.637 1.969 2.206", "H -3.198 1.368 0.783", "H 1.077 -0.350 -0.065", "H 1.548 0.259 1.408", "H 0.553 -2.378 3.188", "H 0.329 -3.005 1.804", "H -0.671 -3.440 -0.222", "H -1.700 -1.597 -1.426", "H -0.798 -3.479 -2.618", "H 1.753 -2.293 -1.332", "H -2.538 2.872 0.832", "H 1.678 1.204 0.060", "H -0.537 -0.916 1.828", "H 2.348 3.312 -1.004", "H 1.030 -1.026 -2.150", "H 2.108 2.069 -1.895", "H -0.356 1.247 -1.496"], "saddle 6": ["N 2.496 -0.989 -0.655", "Si 0.544 -0.957 -0.315", "N -1.405 -1.114 -0.141", "O 0.753 -1.861 1.147", "N 0.674 0.609 0.603", "Si 1.123 0.706 2.275", "F 0.459 -2.412 -1.253", "Cl -3.667 0.593 1.741", "O -1.409 1.752 -2.073", "O 0.340 -0.031 -1.831", "O -1.536 2.207 0.304", "H 3.029 -1.040 0.218", "H 2.820 -0.160 -1.159", "H -1.836 -0.575 0.624", "H -1.895 -0.828 -0.993", "H 0.675 -2.817 1.034", "H -1.576 2.009 -0.973", "H 1.276 2.152 2.603", "H 2.413 0.053 2.633", "H 0.062 0.157 3.152", "H -2.224 1.362 -2.430", "H 2.770 -1.802 -1.215", "H -1.662 -2.091 0.023", "H 1.157 1.320 0.049", "H 0.345 -0.603 -2.612", "H -0.683 0.987 -2.031", "H -2.306 1.754 0.753", "H -0.739 1.618 0.519"]}, "notes_on_the_results": {"doubts": ["For saddle 2: the surface is so flat that the vibrations don't confirm it as a saddle."]}, "run_times": ["search by a learned potential (OrbMol-v2) plus a model of solvation (28 atoms): 659 s on 32 vCPUs (AMD EPYC).", "convergence of saddles, with the descents to their ends, by B3LYP-D4 in C-PCM water, in PySCF, 13 runs (28 atoms): 370 to 936 s each on 8 vCPUs (AMD EPYC, Intel Xeon).", "relaxation of the lowest candidates by B3LYP-D4 in C-PCM water, in PySCF, 7 runs (28 atoms): 42 to 550 s each on 8 vCPUs (AMD EPYC, Intel Xeon).", "vibrations by B3LYP-D4 in C-PCM water, in PySCF, 12 runs (28 atoms): 463 to 769 s each on 32 vCPUs (AMD EPYC, Intel Xeon).", "search by a learned potential (OrbMol-v2) plus a model of solvation, 2 runs (13 to 15 atoms): 139 to 255 s each on 16 vCPUs (AMD EPYC, Intel Xeon).", "relaxation of the lowest candidates by B3LYP-D4 in C-PCM water, in PySCF, 5 runs (2 to 15 atoms): 12 to 258 s each on 4 vCPUs (AMD EPYC).", "vibrations by B3LYP-D4 in C-PCM water, in PySCF (15 atoms): 123 s on 16 vCPUs (AMD EPYC).", "vibrations by B3LYP-D4 in C-PCM water, in PySCF, 4 runs (2 to 13 atoms): 7 to 166 s each on 4 vCPUs (AMD EPYC).", "search by a learned potential (OrbMol-v2) plus a model of solvation, 3 runs (2 to 10 atoms): 11 to 41 s each on 4 vCPUs (AMD EPYC).", "def2-TZVPD single points in PySCF, in four functionals in SMD water, and in ωB97M-V also in C-PCM and a vacuum, 17 runs (2 to 28 atoms): 11 to 1,037 s each on 4 vCPUs (AMD EPYC, Intel Xeon)."]}